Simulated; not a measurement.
{"formula": "Sr3TiTa2O9", "space_group": "C2/m", "property": "Bader charges", "method": {"name": "r²SCAN+U (U = 1.4 eV on Ti), with Bader's analysis of the density", "program": "our DFT code", "known_error": "In our tests on over 100 crystals, our DFT code's and VASP's mean charges of an element differed by 0.01 e in the median, and by about 0.3 e at most, in perchlorates, where our DFT code's match a calculation with all the electrons."}, "notes": ["A Bader charge is not an oxidation state: in a salt it's usually smaller, and in an alloy it also counts how the atoms share the space.", "Our own script averages the atoms' charges, and gives any maximum of the density on a bond between two like atoms of a non-metal or metalloid to those atoms.", "Electrons between the atoms, as in an electride, count as an atom's unless the density has a maximum there.", "The values leave out spin–orbit coupling.", "The remaining notes are on the crystal's structure and ground state.", "r²SCAN+U can choose the wrong magnetic order, or give one to a crystal that really has none.", "A U can give moments to a compound with one d electron that really has none, as it does the metal SrVO₃, and VO₂, whose ions really pair.", "With a U, an order of the d orbitals can distort a crystal far more than it really does."], "caution": "The crystal's structure or ground state is in some doubt; see the notes after the results.", "structure": {"cell": {"a": 9.803, "b": 5.682, "c": 6.958, "beta": 90.45}, "sites": [["Sr", "2a", 0, 0, 0], ["Sr", "4i", 0.333, 0, 0.3398], ["Ti", "2c", 0, 0, 0.5], ["Ta", "4i", 0.3332, 0, 0.8274], ["O", "2b", 0, 0.5, 0], ["O", "4e", 0.25, 0.25, 0], ["O", "4i", 0.1645, 0, 0.6705], ["O", "8j", 0.0872, 0.2531, 0.3308]], "relaxed_in": "r²SCAN+U (U = 1.4 eV on Ti)", "starting_structure": "a calculated one from the Alexandria database"}, "values": {"mean_charges_e": {"Sr": 1.63, "Ti": 2.01, "Ta": 2.82, "O": -1.39}, "mean_basin_volumes_Å3": {"Sr": 16.4, "Ti": 7.9, "Ta": 9.2, "O": 13.2}}, "ground_state": {"method": "r²SCAN+U", "program": "our DFT code", "energy_above_hull_meV_per_atom": 23, "magnetic_order": "antiferromagnetic"}, "notes_on_the_results": {"notes": ["The remaining notes are on the crystal's structure and ground state.", "The crystal's structure is within 0.1 Å of space group P-3m1.", "The crystal's relaxation began in space group P-3m1 with 15 atoms in the primitive cell, and didn't keep that symmetry.", "The ground state's Fermi level lies about 1.2 eV above a gap of about 2.9 eV, with 4 electrons between them for every 30 atoms.", "The crystal comes out as a metal with its U, which suits insulators: a U favours moments, and an order of charges or orbitals that would open a gap can be missed."]}, "run_times": {"this_property": ["Our DFT code, r²SCAN+U single point with Bader charges (30 atoms, 256 k-points, spin-polarised): 3.9 min on 16 vCPUs (AMD EPYC)."]}}